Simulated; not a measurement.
{"kind": "the pinning of a ferroelectric domain wall by a point defect", "material": "HfO₂", "phase": "the polar orthorhombic phase (Pca2₁), with its long axis a, its polar and spacer layers of oxygen stacked along b, and its polar axis c. Its non-polar parent is taken as the cubic fluorite", "condition": "on its own relaxed lattice", "wall": "180° wall on (010), with the tetragonal pattern kept and the polar layers in register", "domains": "B is A under the operation (−a,b,−c) about a cation's site of the cubic fluorite. The tetragonal pattern is the oxygen columns' alternating shift along a.", "route": "As the wall moves, each oxygen stays within its own tetrahedron of cations.", "defect": "La in place of Hf, with a charge of −1", "site": "at (0, 0, 0) of the non-polar parent's cell", "method": "Plane-wave PAW DFT at 0 K, with no applied field and no zero-point energy, in our DFT code, whose builds are named with the runs below. The main method is r²SCAN+rVV10, on whose forces the structures were relaxed. The periodic cell has 432 sites and two walls, and is 45 Å long. Its vectors are held at the clean cell's, midway through a step. The defect repeats every 10.5 Å along the wall, one to 106 Å², and every energy is for that area. A uniform background balances its charge, with no correction. Its images make a charged sheet, whose field can attract a wall that is more polarisable than a domain. One wall was put at 4 places, 5.0 Å apart. At each, the defect began on its own site, wherever the switching had carried that, and its diffusion wasn't searched. Deep in a domain the defect lies 13.8 Å or more from either wall. Each time DFT relaxed it, the learned potential PET-MAD then relaxed 11 shaken copies, and DFT tried the lowest other forms that it found, and those from the wall's other places, if any. PET-MAD also relaxed up to 10 starts each time with one nearby oxygen moved by about 1 Å. DFT tried up to three low forms from those, and any like forms from the other places, short of a hop, which lowered none of the structures. A wall's stated distance leaves out any slide or lean of under a fifth of a step. At its lowest place, the host's moves and any empty site count from a clean cell whose wall lies only about there, which can shift them by 0.1 Å or more. A climbing elastic band joins each place to the next. It began on the clean wall's path, and on another too where PET-MAD found a lower one from other orders of the moving rows. The values in r²SCAN, PBEsol, LDA and HSE06 are single points on the main method's structures, stretched to each one's own lattice, which tend to agree better than separate relaxations would. At this wall the LDA can favour the form halfway through a step, where it usually has no point. So its barriers, which count from a band's ends, can lie far under its highest climbs, as they did by 21 to 69% in three alloys that are rich in Zr. Our DFT code's energies are on a shifted 2×2×1 k-mesh, at a cutoff of 540 eV (510 in HSE06). Its search for lower electronic states was on for each of those points, which were closed shells, without spin.", "numerical_checks": "For 55 cases in AlN, GaN and ZnO, a cell of 1.5 or 2 times the area, with longer columns, changed 54 bindings by 0.012 eV on average (7% of their mean size, and 0.15 eV at most, though some under 0.04 eV rose by half or more), and one by 0.22 eV, or 46% (GaN's N vacancy with a charge of +3, which took another form in the wider cell). But the barrier through the defect, less the clean wall's, fell in 46 of the 47 that have one, on average by about 100% of its mean size, and in nine enough to change its sign. For three defects in PbTiO₃, at 2.25 times the area, those two changes were 27% and 87%. For six at HfO₂'s Pbca wall, at twice the area, they were 7% and 104%, and for a charged vacancy the second changed sign. At another of HfO₂'s (010) walls three bindings fell by 8 to 38%, most for a charged vacancy that had held the wall partway through a step. So barriers, and such bindings, hold only for the cell that is named. Other walls of fluorites, and the niobates, hadn't been compared so. In 16 cases VASP's bindings on the same structures differed by 4% on average. Three times as many shaken copies changed none of 15 defects in AlN, HfO₂ and PbTiO₃ by over 1 meV, but shakes can miss a lower form altogether. Only fluorites can have had such starts, and the method says if they did. ", "series": ["The 180° wall on (010), with the tetragonal pattern kept and the polar layers in register, moving so that each oxygen stays within its own tetrahedron of cations, in HfO₂, on its own relaxed lattice, with a defect at (0, 0, 0) of the non-polar parent's cell, in a supercell of 432 sites, changing the defect", "The 180° wall on (010), with the tetragonal pattern kept and the polar layers in register, moving so that each oxygen stays within its own tetrahedron of cations, in HfO₂, with La in place of Hf, with a charge of −1, at (0, 0, 0) of the non-polar parent's cell, changing the cell's width", "The 180° wall on (010), with the tetragonal pattern kept and the polar layers in register, moving so that each oxygen stays within its own tetrahedron of cations, with La in place of a cation, with a charge of −1, at (0, 0, 0) of the non-polar parent's cell, in a supercell of 432 sites, changing the crystal"], "lab_check": "No measured wall energy, barrier or binding energy was found for HfO₂ or ZrO₂, so these values are unchecked. Of the first twelve 180° walls calculated in Hf₀.₅Zr₀.₅O₂, the main method's lowest is the one that is locally Pbca, which is the one that has been imaged (PMC8814215). That is a weak test, since earlier calculations agree. A preprint's line scans find more La at two of HfO₂'s walls than in the domains (arXiv:2603.15041), and our mark, set beforehand, was that La paired with a vacancy binds by over 0.05 eV at more than half of the walls. It does so at four of the six that were calculated, one of them by only 0.07 eV, and the other two give no binding, since the vacancy hops. That too is weak, as it tests only a sign, and our rule for telling a hop was settled after those runs.", "frame": "The wall lies in the xy plane, with the domain A above it and B below, and a step moves it upwards, so that B grows. From the non-polar parent, A's cations are shifted against its anions towards +x, and B's towards −x, and at a 90° wall both towards +z as well. A row is a line of atoms along x.", "meanings": "The binding energy is how far the lowest of the wall's places lies below the defect deep in the domain that it prefers. It's about zero or negative for a defect that repels the wall. The highest climb is the largest rise from any place to a later one as the wall passes, where steps beyond those calculated are taken to have the clean barrier.", "binding_energy_eV": {"r²SCAN+rVV10": 0.251, "r²SCAN": 0.224, "PBEsol": 0.225, "LDA": 0.267, "HSE06": 0.197}, "energy_deep_in_B_less_that_deep_in_A_eV": {"r²SCAN+rVV10": 0.001, "r²SCAN": 0.003, "PBEsol": 0.001, "LDA": -0.001, "HSE06": 0.004}, "clean_wall's_barrier_eV": {"r²SCAN+rVV10": 0.523, "r²SCAN": 0.56, "PBEsol": 0.463, "LDA": 0.377, "HSE06": 0.504}, "barrier_of_the_step_through_the_defect_upwards_and_downwards_eV": {"r²SCAN+rVV10": [0.178, 0.651], "r²SCAN": [0.199, 0.616], "PBEsol": [0.128, 0.549], "LDA": [0.054, 0.552], "HSE06": [0.15, 0.523]}, "highest_climb_to_pass_the_defect_upwards_and_downwards_eV": {"r²SCAN+rVV10": [0.775, 0.972], "r²SCAN": [0.786, 0.934], "PBEsol": [0.689, 0.873], "LDA": [0.645, 0.891], "HSE06": [0.704, 0.839]}, "agreement": "The methods agree on the sign of the defect's binding energy to the wall, and span 26% of the largest value. The methods agree on the sign of the barrier of the step through the defect, as the mean of its two directions, less the clean wall's, and span 56% of the largest value. The methods agree on the sign of the highest climb to pass the defect, in the harder direction, less the clean wall's barrier, and span 35% of the largest value.", "as_the_wall_passes": {"states": ["defect deep in A", "wall 8.8 Å below the defect", "top of band 1", "wall 3.8 Å below the defect", "top of band 2", "wall 1.3 Å above the defect", "top of band 3", "wall 6.2 Å above the defect", "defect deep in B"], "energies_eV": {"r²SCAN+rVV10": [0.0, 0.023, 0.721, 0.222, 0.4, -0.251, 0.306, -0.07, 0.001], "r²SCAN": [0.0, 0.022, 0.711, 0.193, 0.392, -0.224, 0.338, -0.063, 0.003], "PBEsol": [0.0, 0.019, 0.648, 0.197, 0.325, -0.225, 0.267, -0.067, 0.001], "LDA": [0.0, 0.019, 0.623, 0.23, 0.284, -0.268, 0.176, -0.079, -0.001], "HSE06": [0.0, 0.021, 0.642, 0.177, 0.327, -0.197, 0.303, -0.06, 0.004]}}, "in_r²SCAN+rVV10": {"clean_wall_energy_mJ_per_m2": 420, "single_domain": {"lattice_Å": {"a": 5.231, "b": 5.018, "c": 5.043}, "change_of_polarisation_as_the_wall_passes_by_Berry_phases_µC_per_cm2": 108.0}, "deep_in_A": {"La in place of Hf": {"distances_to_the_nearest_counter_ions_Å": [2.22, 2.3, 2.37, 2.4, 2.42, 2.43, 2.46, 3.01], "Bader_charge": 2.14}, "furthest_move_of_a_host_atom": "O, by 0.32 Å"}, "deep_in_B": {"La in place of Hf": {"distances_to_the_nearest_counter_ions_Å": [2.22, 2.3, 2.37, 2.4, 2.41, 2.43, 2.46, 3.01], "Bader_charge": 2.14}, "furthest_move_of_a_host_atom": "O, by 0.32 Å"}, "at_the_lowest_of_the_wall's_places": {"La in place of Hf": {"distances_to_the_nearest_counter_ions_Å": [2.22, 2.31, 2.38, 2.38, 2.46, 2.51, 2.53, 2.75], "Bader_charge": 2.15}, "furthest_move_of_a_host_atom": "O, by 0.37 Å"}}, "from_the_last_filled_level_to_the_first_empty_one_on_the_k-mesh_deep_in_A_deep_in_B_and_at_the_lowest_place_eV": {"about": "The charged sheet bends the bands across this cell, which can narrow these by 1 eV or more, and in a squat cell its images can widen them. So they're neither the crystal's gap nor a lone defect's level.", "r²SCAN+rVV10": [4.83, 4.84, 4.62], "HSE06": [5.95, 5.96, 5.74], "with_the_walls_and_no_defect": {"r²SCAN+rVV10": 4.9, "HSE06": 6.05}}, "structure_in_r²SCAN+rVV10": {"about": "The atoms within 3.9 Å of the defect at the lowest of the wall's places, in Å from it.", "atoms": ["La 0.000 0.000 0.000", "O -0.931 0.645 -1.911", "O -1.456 -1.218 1.319", "O 1.264 1.291 1.543", "O 1.929 -0.935 -1.031", "O 1.250 -1.643 1.345", "O -0.919 -2.094 -1.026", "O -1.458 1.463 1.455", "O 1.569 1.700 -1.494", "O -0.809 3.121 -0.922", "Hf 2.367 -0.166 2.512", "Hf -0.195 -2.561 2.470", "Hf 2.417 0.071 -2.641", "Hf -0.158 2.374 -2.679", "O -3.364 -0.813 -0.998", "Hf 2.508 -2.621 0.041", "Hf 2.470 2.662 0.081", "O 0.609 -0.733 3.518", "Hf -2.580 -2.615 0.078", "Hf -2.709 -0.144 2.496", "Hf -0.148 2.694 2.521", "Hf -2.595 2.636 0.081", "Hf -2.682 0.059 -2.680"]}, "run_times": ["r²SCAN+rVV10 relaxation of the unit cell in our DFT code, with starts or steps proposed by the learned potential PET-MAD, and its Berry phases (12 atoms): 73 s on 8 vCPUs (AMD EPYC).", "r²SCAN+rVV10 relaxations and elastic bands of a clean wall in our DFT code, with starts or steps proposed by the learned potential PET-MAD (108 atoms): 2,751 s on 8 vCPUs (AMD EPYC).", "r²SCAN+rVV10 single points in our DFT code, with a search for lower electronic states (108 atoms): 905 s on 8 vCPUs (AMD EPYC).", "r²SCAN+rVV10 relaxations and elastic bands of the clean wall in the defect's cell, in our DFT code, with starts or steps proposed by the learned potential PET-MAD (432 atoms): 25,130 s on 32 vCPUs (AMD EPYC).", "r²SCAN+rVV10 relaxations of the defect with the wall at one place, in our DFT code, with starts or steps proposed by the learned potential PET-MAD, 6 runs (432 atoms): 967 to 1,491 s each on 32 vCPUs (AMD EPYC).", "r²SCAN+rVV10 relaxations in our DFT code, where the defect's forms at the wall's places differed, from each other's: 9 s on 32 vCPUs (AMD EPYC).", "a search by the learned potential PET-MAD for forms of the defect with one anion moved far, and r²SCAN+rVV10 relaxations in our DFT code of any low ones, 6 runs: 145 to 268 s each on 32 vCPUs (AMD EPYC, Intel Xeon).", "r²SCAN+rVV10 elastic bands of one step of the wall, in our DFT code, with starts or steps proposed by the learned potential PET-MAD, 3 runs (432 atoms): 8,507 to 19,283 s each on 32 vCPUs (AMD EPYC).", "r²SCAN+rVV10 single points in our DFT code, with a search for lower electronic states, 2 runs (432 atoms): 6,843 to 10,418 s each on 32 vCPUs (AMD EPYC).", "r²SCAN relaxation of the unit cell in our DFT code, with starts or steps proposed by the learned potential PET-MAD, and its Berry phases (12 atoms): 61 s on 8 vCPUs (AMD EPYC).", "r²SCAN single points in our DFT code, with a search for lower electronic states, 2 runs (432 atoms): 6,002 to 8,999 s each on 32 vCPUs (AMD EPYC).", "PBEsol relaxation of the unit cell in our DFT code, with starts or steps proposed by the learned potential PET-MAD, and its Berry phases (12 atoms): 63 s on 8 vCPUs (AMD EPYC).", "PBEsol single points in our DFT code, with a search for lower electronic states, 2 runs (432 atoms): 1,455 to 3,493 s each on 32 vCPUs (AMD EPYC, Intel Xeon).", "LDA relaxation of the unit cell in our DFT code, with starts or steps proposed by the learned potential PET-MAD, and its Berry phases (12 atoms): 55 s on 8 vCPUs (AMD EPYC).", "LDA single points in our DFT code, with a search for lower electronic states, 2 runs (432 atoms): 1,499 to 2,881 s each on 32 vCPUs (AMD EPYC, Intel Xeon).", "HSE06 relaxation of the unit cell in our DFT code, with starts or steps proposed by the learned potential PET-MAD (12 atoms): 63 s on 8 vCPUs (AMD EPYC).", "HSE06 single points in our DFT code, with a search for lower electronic states, 2 runs (432 atoms): 734 to 1,335 s each on one H200."]}